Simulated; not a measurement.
{"property": "adsorption energy beyond DFT", "adsorbate": "RuO4", "adsorbate_name": "ruthenium tetroxide", "adsorbate_formula": "O4Ru", "surface": "Ru(0001), with a quarter layer of O in hcp hollows (2×2)", "series": ["Adsorption of compounds of Ru on Ru(0001), with a quarter layer of O in hcp hollows (2×2), changing the ligands", "Adsorption of RuO4 on metals with adsorbed O, changing the metal, with its usual cover of O", "Adsorption of RuO4 on the metals, nitrides and oxides that meet in selective deposition, changing the surface", "Adsorption of RuO4 on Ru(0001), changing how the surface is ended"], "definition": "The energy of the slab with one adsorbate, less those of the relaxed clean slab and the free adsorbate, so that a negative one means binding. It has no zero-point, thermal or spin–orbit term.", "slab": "The slab was cut from the bulk crystal, with 4 atomic layers. The lowest 2 are held at the bulk's places. Its cell has 64 Ru and 4 O, and one adsorbate on one side, which is 0.99 per nm².", "structures": "A value beyond DFT is from single points on r²SCAN+rVV10's lattice and structures, and not at its own minimum. The structure with the adsorbate is the lowest found in which it stays whole, from poses that learned potentials proposed. 2 of its O are each bonded to 3 Ru of the surface; 1 of its O is bonded to 2 Ru of the surface.", "methods": {"RPA": "Exact exchange and the RPA's correlation on PBEsol's orbitals, with PAW, cutoffs of 570 eV for the orbitals and 200 eV for the response, and the DFT code's own corrections for that cutoff and for the mesh. It takes the whole slab, without spin, in a cell 24 Å high, with a shifted 2×2 mesh, and the free adsorbate in a box. The slab has Fermi–Dirac smearing of 0.1 eV.", "the functionals": "Plane-wave PAW DFT, with a dipole correction and Gaussian smearing of 0.2 eV, extrapolated to none. r²SCAN+rVV10 relaxed the slabs at a cutoff of 570 eV with a shifted 2×2 mesh, and their energies are single points with a shifted 3×3 mesh. rev-vdW-DF2 and vdW-DF2 each relaxed the lowest structure and its references again, with no search of its own (so a looser form may be lower in it) and with the slab scaled to its own lattice, at 510 eV (570 for vdW-DF2). The free adsorbate is in a box, at Γ with 0.01 eV of smearing. The DFT code's cutoffs are the middle of a smooth edge, and its single points have its search for lower electronic states. The slab's runs have no spin, and that with the adsorbate was tested for a magnetic state."}, "known_errors": {"beyond DFT": "This sort of face and adsorbate is unchecked against measurements. Against 16 measured energies of NH₃ and small organic molecules on Cu, Ag, Au and Pt, RPA erred by 0.12 eV (18%) on average, and missed our marks for changes between like cases; r²SCAN+rVV10 erred by 0.22 eV (31%) in the same cases. In tests of convergence alone, a finer mesh or a higher response cutoff moved the RPA by 0.01 eV (1%) on average.", "the functionals": "This sort of face wasn't checked against measurements. On others r²SCAN+rVV10 mostly bound small adsorbates too strongly, with mean errors of 23% for atoms, radicals and CO on bare metals, 31% for other molecules there and 41% on bare conducting compounds. Against the RPA on its own structures, on Cu, Ru, Mo and TiN, r²SCAN+rVV10 bound molecules more strongly by 0.42 eV on average (44%, in 38 cases), and atoms and radicals by 0.45 eV (12%, in 17). rev-vdW-DF2 did so by 21% and 13%. In 70 random cases, two searches that were at least as thorough as this one differed by over 0.05 eV in five (by up to 1.2 eV, or about 50%), and in a sixth only one of them found a minimum with the molecule whole. So a lower structure is missed in a few per cent or more. In 25 cases, 1.3 to 2 times the area moved the energy by 0.02 eV on average (1%), and 0.19 at most. On ten metallic faces two more held layers moved CO's and O's energies by 0.06 eV on average (2%), and by 0.13 at most."}, "notes": ["In r²SCAN+rVV10 the search also met a lower product of a reaction, so the whole adsorbate is at best metastable."], "doubts": ["Some of these results are doubtful; see the notes after them."], "adsorption_energy_eV": {"RPA": -3.52, "r²SCAN+rVV10": -3.77, "rev-vdW-DF2": -3.13, "vdW-DF2": -2.46}, "agreement": "All the methods agree on the sign.", "structure": {"about": "In Å, from the slab's nearest atom, with z along the outward normal.", "cell_ang": [[10.788, 0.0, 0.0], [-5.394, 9.343, 0.0], [0.0, 0.0, 24.0]], "adsorbate": ["Ru 1.62 -2.21 2.59", "O 1.64 -2.20 4.24", "O 0.18 -1.54 1.39", "O 3.07 -1.38 1.61", "O 1.48 -3.79 1.39"], "nearest_atoms_of_the_slab": ["Ru 0.00 0.00 0.00", "Ru 2.72 -4.72 0.00", "Ru 4.12 -2.25 0.03", "Ru 2.85 -0.03 0.03", "Ru 1.39 -2.34 -0.20", "Ru -1.31 -2.26 0.01", "Ru 0.12 -4.73 0.01", "O 1.42 0.89 1.13", "O 4.21 -3.95 1.13", "O -1.37 -3.95 1.12", "Ru 5.42 -0.02 -0.06", "Ru -2.58 -0.03 -0.05", "Ru 1.42 -6.95 -0.05", "Ru 0.01 -1.52 -2.17", "Ru 1.43 -3.95 -2.17", "Ru 2.80 -1.53 -2.15"]}, "notes_on_the_results": {"doubts": ["It counts as whole, but has 2 Ru–O bonds stretched by over 18%, and so has gone part of the way to a reaction."]}, "run_times": ["the RPA on PBEsol's orbitals, in the DFT code (73 atoms): 180 s on one H200.", "the RPA on PBEsol's orbitals, in the DFT code (68 atoms): 197 s on one H100.", "the RPA on PBEsol's orbitals, for the free adsorbate, in the DFT code (5 atoms): 15 s on one H200."]}